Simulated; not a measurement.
{"formula": "PdSbTe", "space_group": "P2_13", "property": "band gap", "method": {"name": "HSE06, without phonons or spin–orbit coupling, but for the values that name the coupling", "program": "dft", "known_error": "In our tests HSE06 closed several narrow gaps, of up to 0.3 eV, and an optical one of 0.75 eV. A zero can also be false where the real crystal has a lower symmetry."}, "notes": ["The calculation keeps the crystal's symmetry, so it could miss a gap that needs orbitals or charges to order, or atoms to pair."], "structure": {"cell": {"a": 6.61}, "sites": [["Pd", "4a", 0.2453, 0.2453, 0.2453], ["Sb", "4a", 0.6239, 0.6239, 0.6239], ["Te", "4a", 0.8753, 0.8753, 0.8753]], "relaxed_in": "r²SCAN", "starting_structure": "a measured one from the Crystallography Open Database"}, "values": {"band_gap_eV": 0.0, "band_gap_with_spin_orbit_eV": 0.0}, "measured": ["Measured on PdSbTe (cobaltite type): band gap 0 eV (a metal, no gap)."], "ground_state": {"method": "r²SCAN", "program": "dft", "energy_above_hull_meV_per_atom": 0, "band_gap_eV": 0.0, "band_gap_with_spin_orbit_eV": 0.0, "magnetic_order": "none"}, "notes_on_the_results": {"notes": ["When HSE06 is made self-consistent with spin–orbit coupling, there is still no gap."]}, "run_times": {"this_property": ["HSE06 single point with band energies (12 atoms, 54 k-points, bands at 3 k-points): 72 s on 16 vCPUs (Intel Xeon).", "HSE06 single point (12 atoms, 54 k-points): 32 s on 16 vCPUs (AMD EPYC).", "r²SCAN+SOC single point with band energies (12 atoms, 5×5×5 k-mesh, with a search for the band edges over many further k-points): 50 s on 16 vCPUs (AMD EPYC).", "HSE06+SOC single point with band energies (12 atoms, 54 k-points, bands at 2 k-points): 5.6 min on 16 vCPUs (AMD EPYC).", "Together these used 2.2 vCPU-hours."]}}